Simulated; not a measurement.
{"formula": "NiCu3Ga2", "space_group": "C2/m", "property": "electric field gradients and quadrupole couplings", "method": {"name": "r²SCAN", "program": "our DFT code", "known_error": "In our tests on 74 crystals, 83 quadrupole couplings of various elements lay typically 10% from the measured ones, and within 25% four times in five, though small ones can be far off."}, "notes": ["The gradients are for atoms at rest. Vzz is the tensor's principal value of largest size. A coupling is the size of eQVzz/h, for the isotope's tabulated quadrupole moment Q (Stone, IAEA, INDC(NDS)-0833, 2021). A site's number counts its element's sites in the structure's order.", "The gradient at Ni is less sure than the known error says. In our repeats of gradients over 0.3 × 10²¹ V/m² that passed our other checks, our DFT code's and VASP's sizes differed by over a quarter at 17 of 48 sites of Ni and 12 of 44 of Ir, against 4% of all others."], "caution": "Some of these results are doubtful; see the notes after them.", "values": {"sites": {"Ni": {"Vzz_1e21_V_per_m2": 2.34, "asymmetry": 0.66, "isotope": "61Ni", "quadrupole_coupling_size_MHz": 9.15, "highest_NQR_line_MHz": 4.9}, "Cu1": {"Vzz_1e21_V_per_m2": -2.04, "asymmetry": 0.42, "Vzz_axis": "at 76° to its shortest bond (to Ga)", "isotope": "63Cu", "quadrupole_coupling_size_MHz": 10.8, "highest_NQR_line_MHz": 5.58}, "Cu2": {"Vzz_1e21_V_per_m2": 0.78, "asymmetry": 0.89, "Vzz_axis": "at 40° to its shortest bond (to Ga)", "isotope": "63Cu", "quadrupole_coupling_size_MHz": 4.14, "highest_NQR_line_MHz": 2.33}, "Cu3": {"Vzz_1e21_V_per_m2": -1.64, "asymmetry": 0.11, "Vzz_axis": "at 74° to its shortest bond (to Ga)", "isotope": "63Cu", "quadrupole_coupling_size_MHz": 8.72, "highest_NQR_line_MHz": 4.37}, "Ga1": {"Vzz_1e21_V_per_m2": -3.59, "asymmetry": 0.46, "isotope": "69Ga", "quadrupole_coupling_size_MHz": 14.8, "highest_NQR_line_MHz": 7.68}, "Ga2": {"Vzz_1e21_V_per_m2": 3.02, "asymmetry": 0.16, "isotope": "69Ga", "quadrupole_coupling_size_MHz": 12.5, "highest_NQR_line_MHz": 6.26}}}, "structure": {"cell": {"a": 11.39, "b": 3.48, "c": 8.288, "beta": 115.87}, "sites": [["Ni", "4i", 0.1262, 0, 0.0999], ["Cu", "4i", 0.0451, 0, 0.3781], ["Cu", "4i", 0.2878, 0, 0.621], ["Cu", "4i", 0.3766, 0, 0.3803], ["Ga", "4i", 0.2096, 0, 0.8605], ["Ga", "4i", 0.4813, 0, 0.1423]], "relaxed_in": "r²SCAN", "starting_structure": "a calculated one from the Alexandria database"}, "ground_state": {"method": "r²SCAN", "program": "our DFT code", "energy_above_hull_meV_per_atom": 100, "magnetic_order": "none"}, "notes_on_the_results": {"notes": ["At Cu2, a coarser mesh of k-points changes the gradient by 5%.", "By Löwdin's projections, Cu1's d orbitals hold 9.76 electrons, and dxy + dx²−y² − (dxz + dyz)/2 − dz² is −0.03, with z along the axis of Vzz; Cu2's d orbitals hold 9.77 electrons, and dxy + dx²−y² − (dxz + dyz)/2 − dz² is +0.01, with z along the axis of Vzz; Cu3's d orbitals hold 9.76 electrons, and dxy + dx²−y² − (dxz + dyz)/2 − dz² is −0.03, with z along the axis of Vzz. These counts move charge from anions to cations, so they compare only between sites with like neighbours, and to about 0.03 electron. A positive imbalance makes Vzz more positive, but uneven p orbitals, which aren't counted, often outweigh it.", "At Ni, Ga1 and Ga2, a coarser mesh of k-points may change the gradient by up to a quarter, or by 0.04 × 10²¹ V/m² where it is small.", "Where the asymmetry is near 1, Vzz's sign and axis say little."]}, "run_times": {"this_property": ["Our DFT code, r²SCAN single point with electric field gradients, 2 runs (12 atoms): 35 s (735 k-points) and 47 s (1,458 k-points) on 16 vCPUs (Intel Xeon).", "Our DFT code, r²SCAN single point (12 atoms, 735 k-points): 54 s on 16 vCPUs (Intel Xeon).", "Together these used 36 vCPU-minutes."]}}